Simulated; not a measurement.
{"formula": "C8H22Br2Si3", "space_group": "C2/c", "property": "spin–orbit splittings at the band edges", "method": {"name": "r²SCAN with spin–orbit coupling", "program": "dft", "known_error": "In our tests on 11 semiconductors with no atom heavier than tellurium, r²SCAN's split-off energies were typically 5% under the measured ones (in Carrier and Wei, arXiv:cond-mat/0403409), while its gaps are usually too narrow, and its spin splittings have had only one test against measurement (Sakano et al., arXiv:1205.3005)."}, "notes": ["The bands, and so the gap, were made self-consistent with spin–orbit coupling, with no atom moved.", "The crystal has an inversion, which with time reversal keeps every level twofold, so no band's spins are split.", "Coordinates of k are in the reciprocal axes of the conventional cell.", "The remaining notes are on the crystal's structure and ground state.", "In a crystal of molecules, the gap in r²SCAN+rVV10 was typically 35 to 45% narrower than by G₀W₀ in our tests."], "structure": {"cell": {"a": 17.153, "b": 7.749, "c": 11.953, "beta": 109.41}, "sites": [["Si", "4e", 0, 0.227, 0.25], ["Si", "8f", 0.1175, 0.0543, 0.272], ["C", "8f", 0.0105, 0.3744, 0.3801], ["C", "8f", 0.0797, 0.1258, 0.6614], ["C", "8f", 0.1602, 0.034, 0.9263], ["C", "8f", 0.2, 0.1803, 0.237], ["H", "8f", 0.01, 0.3075, 0.4599], ["H", "8f", 0.037, 0.4743, 0.1411], ["H", "8f", 0.0314, 0.202, 0.679], ["H", "8f", 0.0542, 0.073, 0.5718], ["H", "8f", 0.1301, 0.213, 0.6628], ["H", "8f", 0.1136, 0.1049, 0.9517], ["H", "8f", 0.1763, 0.2465, 0.1516], ["H", "8f", 0.1846, 0.0694, 0.4907], ["H", "8f", 0.2106, 0.1238, 0.932], ["H", "8f", 0.2257, 0.2775, 0.3055], ["H", "8f", 0.2501, 0.0947, 0.2343], ["Br", "8f", 0.1171, 0.5002, 0.9279]], "relaxed_in": "r²SCAN+rVV10", "starting_structure": "a measured one from the Crystallography Open Database"}, "values": {"r²SCAN_gap_without_the_coupling_eV": 4.1, "r²SCAN_gap_with_the_coupling_eV": 4.1, "valence_top_at": "Γ", "conduction_bottom_at": "zone-boundary point k = (0.5, 0.5, −0.5)", "valence_spin_splitting_meV": 0, "valence_spin_splitting_coefficient_α_eV_Å": 0, "conduction_spin_splitting_meV": 0, "conduction_spin_splitting_coefficient_α_eV_Å": 0}, "ground_state": {"method": "r²SCAN+rVV10", "program": "dft", "energy_above_hull_meV_per_atom": 124, "magnetic_order": "none"}, "notes_on_the_results": {"notes": ["Without the coupling, neither edge is a threefold level that lies clear of the other bands, so no split-off energy is given.", "The remaining notes are on the crystal's structure and ground state.", "Its volume ends 7% smaller than in the measured structure from which it began. The calculation leaves out thermal and zero-point expansion."]}, "run_times": {"this_property": ["r²SCAN single point, 2 runs (70 atoms): 7 s (15 k-points) and 17 s (72 k-points) on 16 vCPUs (AMD EPYC).", "r²SCAN single point with band energies, 3 runs (70 atoms, 15 k-points): from 14 s (bands at 28 k-points) to 20 s (bands at 51 k-points) on 16 vCPUs (AMD EPYC), summing to 50 s.", "r²SCAN+SOC single point with band energies (70 atoms, 15 k-points, with a search for the band edges over many further k-points): 30 s on 16 vCPUs (AMD EPYC).", "Together these used 28 vCPU-minutes."]}}